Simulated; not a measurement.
{"formula": "CuAs2O4", "space_group": "P4_2/mbc", "property": "relaxed structure and ground state", "method": {"name": "revPBE", "program": "dft", "in_general": "The crystal is relaxed with density functional theory in a plane-wave PAW code, using revPBE, a GGA functional, with spin. DFT starts from a learned potential's guess (PET-MAD or PET-OMat) where that lies near the starting structure, and from the starting structure too where the guess goes far. A few collinear magnetic orders are tried wherever a moment survives, and the relaxation keeps the starting symmetry unless such an order lowers it. All this is at 0 K, for perfectly ordered crystals, without zero-point energy, spin–orbit coupling, a Hubbard U or long-range dispersion forces."}, "values": {"volume_Å3_per_atom": 23.85, "density_g_per_cm3": 2.76, "formation_energy_eV_per_atom": -0.897, "band_gap_eV": 0.89, "least_direct_gap_eV": 1.1, "magnetic_order": "antiferromagnetic", "net_spin_moment_μB_per_formula_unit": 0.0, "largest_atomic_spin_moment_μB": 0.59}, "structure": {"cell": {"a": 10.823, "c": 5.701}, "sites": [["Cu", "4d", 0, 0.5, 0.25], ["As", "8h", 0.1333, 0.2542, 0], ["O", "8g", 0.2591, 0.7591, 0.25], ["O", "8h", 0.0879, 0.4162, 0]], "relaxed_in": "revPBE", "starting_structure": "a measured one from the Crystallography Open Database", "before_relaxation": {"space_group": "P4_2/mbc", "cell": {"a": 8.592, "c": 5.573}, "sites": [["Cu", "4d", 0, 0.5, 0.25], ["As", "8h", 0.1613, 0.2008, 0], ["O", "8g", 0.2034, 0.7034, 0.25], ["O", "8h", 0.1246, 0.4029, 0]]}}, "measured": ["Measured at an unlisted temperature: a = 8.592 Å and c = 5.573 Å (Pertlik, Mineralogy and Petrology, 1975; COD 9009582). The relaxed volume is 62.3% larger. In the measured cell, the relaxed fractional coordinates put the farthest atom 0.68 Å from its measured place. One As atom's 3 nearest O in the measured crystal lie at a mean of 1.80 Å, and in the relaxed one the same atoms lie at a mean of 1.83 Å. Either the calculation or the measurement may be at fault, since published coordinates are often much less sure than the cell."], "notes_on_the_results": {"notes": ["Relaxed CuAs₂O₄: space group P4_2/mbc, 28 atoms in the primitive cell, 23.85 Å³ per atom, 2.76 g/cm³", "Neighbours: Cu has 4 O at 1.94 Å [CuO₄ square, angles 85 to 95°]. As has 3 O (1 at 1.82 and 2 at 1.84 Å) [AsO₃ trigonal pyramid]. O1 has 2 As at 1.84 Å (130° apart). O2 has 1 As at 1.82 Å and 2 Cu at 1.94 Å. The shortest Cu–Cu distance is 2.85 Å.", "The strongest bonds, judged by their lengths, form chains, and the shortest contact between those is Cu–O at 3.97 Å.", "DFT ends in this structure from a learned potential's guess, which lay near the starting structure.", "Formation energy: −0.897 eV per atom, from fcc Cu (space group Fm-3m), grey As (space group R-3m) and O₂ molecules.", "Magnetism: antiferromagnetic, with no net moment. Spins are opposed in all of the Cu–Cu pairs at 2.85 Å. The spins form alternating (101) layers, 2.5 Å apart. The moments within atomic spheres, whose radii are about 0.4 of each atom's shortest bond and so grow with it, are Cu ±0.59 μB.", "This is the lowest state found from 16 collinear starts. On the structure relaxed from parallel spins, rougher runs with fewer k-points give the states these energies in meV per Cu, by the share of Cu–Cu pairs that are opposed: this order (all at 2.84 Å and all at 7.53 Å), −14.5; all at 2.84 Å and half at 7.53 Å, −14.5; all at 2.84 Å and none at 7.53 Å, −14.4; half at 2.84 Å and none at 7.53 Å, −12.3; parallel, 0. With each relaxed and with the full k-points, this state lies 19.9 meV per Cu below parallel spins. The list leaves out further states, from −12.3 up.", "Band gap (revPBE): 0.89 eV, indirect, from Γ to Z. The least direct gap is 1.10 eV, at Z."]}, "run_times": {"this_calculation": ["revPBE single point, 13 runs (28 atoms): from 9 s (24 k-points, light settings) to 87 s (24 k-points, spin-polarised, light settings) on 4 vCPUs, summing to 8.5 min.", "revPBE single point, 7 runs (spin-polarised): from 18 s (28 atoms, 64 k-points) to 28 s (56 atoms, 16 k-points, light settings) on 16 vCPUs (Intel Xeon), summing to 2.5 min.", "revPBE relaxation, 8 runs (spin-polarised): from 15 s (28 atoms, 45 k-points, 2 steps) to 2.8 min (56 atoms, 16 k-points, 13 steps) on 16 vCPUs, summing to 8.2 min.", "revPBE single point with band energies, 2 runs (28 atoms, 64 k-points, spin-polarised): 31 s (bands at 16 k-points) and 72 s (bands at 44 k-points) on 16 vCPUs.", "Together these used 3.9 vCPU-hours."]}}